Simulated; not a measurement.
{"material": "A free film of polar orthorhombic (Pca2₁) Hf0.5Zr0.5O2 with (100) faces, 6 layers of cations thick, in a 2×1 cell, at its crystal's own lattice, bare", "series": ["A free film of polar orthorhombic (Pca2₁) Hf0.5Zr0.5O2 with (100) faces, 6 layers of cations thick, at its crystal's own lattice, bare. What changes is the cell, in which a larger one allows more reconstructions.", "A free film of a compound in the phase polar orthorhombic (Pca2₁) with (100) faces, 6 layers of cations thick, in a 2×1 cell, at its crystal's own lattice, bare. What changes is the compound."], "method": "Plane-wave PAW DFT in VASP 6.6.1, with static nuclei and a 600 eV cutoff, on a neutral periodic film of Zr12Hf12O48 with 14 Å of vacuum and a dipole correction. It was cut from the crystal's r²SCAN+rVV10 structure (indexed on a cell of 5.248, 5.039 and 5.061 Å at 90.0°, 90.2° and 90.0°), with a face of 10.077 × 5.061 Å at 90.0°. Hf and Zr fill alternate planes, which cross the film. Energies are on a 1×2 k-mesh that is shifted off Γ. Levels are on a 1×2 one with Γ, which can miss a band's edge, and so are HSE06's energies, as differences from r²SCAN+rVV10's. One-shot HSE06 is HSE06's energy and levels on r²SCAN+rVV10's orbitals, without self-consistency. There is no vibrational energy, substrate or electrode. The learned potential PET-MAD, with an electrostatic term of ours, relaxed 564 arrangements of a face on 1 cut between the layers of cations, with the inside held, and then 26 whole films. It also relaxed 1 start made from the forms that like films take at another thickness or strain, in a smaller cell or in a like compound, or from its own with Hf and Zr exchanged. With steps from PET-MAD, r²SCAN+rVV10 relaxed 3 structures, and this is the lowest that keeps the phase. The others ended +0.05 and +0.18 eV from it. No larger cell was searched, and no other phase unless this film or a like one fell into it. Every atom was free, with no symmetry. The other functionals' values are single points on that structure and on its crystal's. By our own marks, a film keeps its phase if at most a twentieth of its middle layers' bonds break, as few are new, and as vectors they lie within 0.35 Å of the crystal's on average. A bond that moves by over 1.2 Å counts as broken.", "known_errors": ["r²SCAN+rVV10's bare surface energies, as means over Wulff shapes, against 17 measured on oxides, nearly all by calorimetry on powders: 28% off on average (our mark is 25%), and 7 are too large in size; the changes between them are 79% off (mark 50%), and 37 of 49 go the right way. This missed our marks. The measurements disagree too: monoclinic ZrO2 has 3.45 J/m² by its heat of solution (Radha et al., 2009), and 1.93 by that of adsorbing water (Drazin and Castro, 2015).", "r²SCAN+rVV10's shifts of the outer atoms, against 18 from diffraction on TiO2, Al2O3, MgO and ZnO: 64% off on average (our mark is 40%), and 12 are too large in size; 16 of 18 have the right sign. This missed our marks.", "The crystals' ionisation energies in HSE06, one-shot or self-consistent, against 9 from photoemission on oxides and GaN: 7% off on average (our mark is 10%), and 3 are too large in size; the changes between them are 71% off (mark 50%), and 24 of 27 go the right way. This missed our marks.", "A search with twice the effort, from another seed, found a lower form, by over 0.02 J/m², in 0 of 40 bare films that keep their phase. The largest gain was 0.00 J/m², or 0% of their mean surface energy.", "The records give the forms so found, but a film with no such start may have missed as much.", "In PBEsol, Quantum ESPRESSO's energies for each area differ from VASP's by 1.1% on average, in 82 of our bare films.", "On average over the 306 of our bare Hf0.5Zr0.5O2 films that had both, one-shot HSE06 differs from self-consistent HSE06 by 0.2% in the energy for each area, +0.05 eV (+0.6%) in the ionisation energy and +0.13 eV (+2.4%) in the gap."], "doubts": ["Some of these results are doubtful; see the notes after them."], "thickness_at_the_crystal's_density_nm": 1.57, "r²SCAN+rVV10_phase": "Of the 84 bonds that its middle has as cut, it has broken 0, and it has made 0 new. As vectors they lie 0.12 Å from the crystal's. The coordination there is 6.5. So it keeps its phase.", "energies": {"about": "The film's energy over that of its crystal, for the area of its two faces, so it's their mean.", "surface_energy_J_per_m2": {"r²SCAN+rVV10": 1.866, "r²SCAN": 1.592, "PBEsol": 1.508, "LDA": 1.774, "one-shot HSE06": 1.422, "HSE06": 1.419, "spread_as_percent_of_the_main_value": 24}, "the_compound's_usual_phase": "monoclinic (P2₁/c)", "the_film's_energy_over_that_phase's_crystal_meV_per_cation": {"r²SCAN+rVV10": 533.7, "r²SCAN": 476.9, "PBEsol": 455.3, "LDA": 514.0, "one-shot HSE06": 443.4, "HSE06": 443.0}, "its_own_crystal's_part_of_that_meV_per_cation": {"r²SCAN+rVV10": 38.7, "r²SCAN": 54.6, "PBEsol": 55.2, "LDA": 43.3, "one-shot HSE06": 66.1, "HSE06": 66.5}}, "r²SCAN+rVV10_stress": {"about": "The film's stress beyond its crystal's, as the mean of its two faces. It's positive where a face would shrink, and x is along the cell's first axis.", "surface_stress_N_per_m": {"xx": -0.86, "yy": -1.22, "xy": -2.98}}, "r²SCAN+rVV10_polarisation": {"the_crystal's_bound_charge_by_formal_charges": "0.09 e on each face of the cell (3 μC/cm²), positive on the top", "cations'_mean_shift_against_the_anions_along_x_y_and_the_normal_A": {"in_the_crystal": [0.0, -0.288, 0.015], "in_the_film's_middle": [0.002, -0.245, 0.006]}, "about_that_shift": "The film's is the crystal's, plus the mean change in each middle cation's offset from the centre of the 8 anions that are its nearest in the unstrained crystal.", "that_shift_in_the_middle_along_the_crystal's_as_percent_of_it": 85}, "levels_eV": {"the_top's_vacuum_over_the_bottom's": {"r²SCAN+rVV10": -0.72, "r²SCAN": -0.72, "PBEsol": -0.65, "LDA": -0.65, "HSE06": -0.77}, "about_the_edges": "Against the vacuum beside each face. The film's own edges are its last filled and first empty levels, wherever in the film they lie. The crystal's edges are those of the bulk, placed by the mean potential at the middle layers' cations, so they leave out surface states and confinement.", "the_film's_own_edges": {"r²SCAN+rVV10": {"top": {"ionisation_energy": 7.5, "electron_affinity": 3.5}, "bottom": {"ionisation_energy": 8.22, "electron_affinity": 4.22}, "gap": 4.0}, "one-shot HSE06": {"top": {"ionisation_energy": 8.25, "electron_affinity": 3.03}, "bottom": {"ionisation_energy": 8.97, "electron_affinity": 3.75}, "gap": 5.22}, "HSE06": {"top": {"ionisation_energy": 8.2, "electron_affinity": 3.1}, "bottom": {"ionisation_energy": 8.97, "electron_affinity": 3.87}, "gap": 5.1}}, "the_crystal's_edges": {"r²SCAN+rVV10": {"top": {"ionisation_energy": 7.78, "electron_affinity": 3.3}, "bottom": {"ionisation_energy": 8.51, "electron_affinity": 4.02}, "gap": 4.49}, "one-shot HSE06": {"top": {"ionisation_energy": 8.53, "electron_affinity": 2.83}, "bottom": {"ionisation_energy": 9.26, "electron_affinity": 3.55}, "gap": 5.71}, "HSE06": {"top": {"ionisation_energy": 8.53, "electron_affinity": 2.91}, "bottom": {"ionisation_energy": 9.3, "electron_affinity": 3.68}, "gap": 5.62}}}, "r²SCAN+rVV10_structure": {"about": "Coordinations are Hoppe's effective ones, with their weighted bond lengths. An anion's charge is Bader's, with its hydrogens'. A face's anions are those down to 1.2 Å under its outer layer of cations.", "space_group_within_0.05_A": "P1", "its_cut_leaves_two_like_faces": true, "the_crystal": {"coordination": 6.8, "bond_A": 2.139, "bader_charge_e": 2.67, "anions": ["8 O on 3 cations at 2.11 Å, -1.33 e", "8 O on 4 cations at 2.18 Å, -1.34 e"]}, "layers_of_cations_from_the_top": {"coordination": [4.8, 6.1, 6.5, 6.6, 6.5, 4.9], "bond_A": [2.052, 2.113, 2.128, 2.13, 2.121, 2.034], "bader_charge_e": [2.59, 2.66, 2.67, 2.67, 2.66, 2.58]}, "spacings_between_them_A": [2.654, 2.646, 2.64, 2.645, 2.61], "their_changes_from_the_crystal's_percent": [1.1, 0.9, 0.6, 0.8, -0.5], "each_face's_anions_and_any_foreign_ones_inside": {"top": ["4 O on 2 cations at 2.02 Å, -1.27 e", "2 O on 3 cations at 2.08 Å, -1.31 e", "2 O on 4 cations at 2.23 Å, -1.34 e"], "bottom": ["4 O on 2 cations at 1.96 Å, -1.22 e", "2 O on 3 cations at 2.10 Å, -1.33 e", "1 O on 4 cations at 2.20 Å, -1.36 e"]}, "cell_A": [[10.077, 0.0, 0.0], [0.0, 5.061, 0.0], [0.0, 0.0, 29.4]], "fractional_positions": {"O": "0.7463 0.9647 0.7613; 0.2464 0.9650 0.7613; 0.0043 0.4911 0.7549; 0.5041 0.4909 0.7548; 0.9787 0.0311 0.6989; 0.4789 0.0308 0.6987; 0.7410 0.4662 0.6924; 0.2409 0.4666 0.6924; 0.7366 0.9732 0.6732; 0.2368 0.9735 0.6731; 0.9760 0.5439 0.6625; 0.4760 0.5436 0.6624; 0.0269 0.0650 0.6094; 0.5264 0.0647 0.6090; 0.2634 0.4723 0.5986; 0.7636 0.4732 0.5985; 0.7659 0.9788 0.5857; 0.2662 0.9778 0.5854; 0.0300 0.5690 0.5710; 0.5297 0.5688 0.5707; 0.9696 0.0792 0.5203; 0.4711 0.0748 0.5191; 0.2339 0.4774 0.5075; 0.7338 0.4794 0.5074; 0.7308 0.9846 0.4973; 0.2319 0.9814 0.4963; 0.9669 0.5827 0.4808; 0.4680 0.5742 0.4803; 0.0331 0.0907 0.4303; 0.5231 0.0751 0.4273; 0.2639 0.4849 0.4186; 0.7628 0.4826 0.4183; 0.7724 0.9865 0.4099; 0.2683 0.9928 0.4055; 0.0272 0.5784 0.3910; 0.5328 0.5877 0.3890; 0.9836 0.0558 0.3383; 0.2332 0.5456 0.3323; 0.4874 0.1087 0.3313; 0.7430 0.4648 0.3293; 0.7320 0.9777 0.3232; 0.2377 0.0542 0.3150; 0.9566 0.5826 0.2970; 0.4703 0.6241 0.2953; 0.0159 0.0835 0.2469; 0.7249 0.1379 0.2405; 0.2208 0.5727 0.2402; 0.4385 0.1107 0.2387", "Hf": "0.1290 0.2131 0.7284; 0.6290 0.2128 0.7284; 0.8671 0.2204 0.6411; 0.3673 0.2205 0.6411; 0.1334 0.2255 0.5516; 0.6329 0.2250 0.5514; 0.8682 0.2298 0.4624; 0.3636 0.2316 0.4616; 0.6419 0.2368 0.3734; 0.1371 0.2501 0.3721; 0.8669 0.2254 0.2842; 0.3358 0.3511 0.2770", "Zr": "0.8714 0.7267 0.7247; 0.3714 0.7269 0.7246; 0.1281 0.7262 0.6315; 0.6280 0.7267 0.6314; 0.8680 0.7293 0.5413; 0.3680 0.7296 0.5408; 0.6302 0.7361 0.4516; 0.1294 0.7354 0.4502; 0.8614 0.7282 0.3611; 0.3813 0.7775 0.3593; 0.1107 0.8055 0.2780; 0.5813 0.9430 0.2716"}}, "notes_on_the_results": {"doubts": ["It isn't the lowest form, as in the face's smallest cell a film that we count as having left this phase lies 0.04 J/m² lower in r²SCAN+rVV10."]}, "run_times": ["a crystal's r²SCAN+rVV10 relaxation in VASP, with steps from PET-MAD, 5 runs (12 to 24 atoms): 246 to 776 s each on 16 vCPUs (AMD EPYC, Intel Xeon).", "a search of the faces with the learned potential PET-MAD, 4 runs (36 to 72 atoms): 199 to 454 s each on 16 vCPUs (AMD EPYC, Intel Xeon).", "a film's r²SCAN+rVV10 relaxation in VASP, with steps from PET-MAD, 5 runs (36 to 72 atoms): 528 to 964 s each on 16 vCPUs (AMD EPYC).", "relaxations with the learned potential PET-MAD, 3 runs (36 to 72 atoms): 28 to 48 s each on 8 vCPUs (AMD EPYC, Intel Xeon).", "a film's single points in VASP, in r²SCAN+rVV10, r²SCAN, PBEsol and the LDA, with Bader's charges by critic2 (72 atoms): 1,577 s on 16 vCPUs (AMD EPYC).", "a film's one-shot HSE06 single point in VASP, after one in r²SCAN+rVV10 (72 atoms): 1,378 s on 16 vCPUs (AMD EPYC).", "a film's HSE06 single point in VASP, after one in r²SCAN+rVV10 (72 atoms): 3,293 s on 32 vCPUs (AMD EPYC).", "a crystal's single points in VASP, in r²SCAN+rVV10, r²SCAN, PBEsol and the LDA, with Bader's charges by critic2 (24 atoms): 402 s on 8 vCPUs (Intel Xeon).", "a crystal's one-shot HSE06 single point in VASP, after one in r²SCAN+rVV10 (24 atoms): 142 s on 16 vCPUs (AMD EPYC).", "a crystal's HSE06 single point in VASP, after one in r²SCAN+rVV10, 3 runs (12 to 24 atoms): 929 to 1,478 s each on 32 vCPUs (AMD EPYC, Intel Xeon).", "a crystal's single points in VASP, in r²SCAN+rVV10, r²SCAN, PBEsol and the LDA, with Bader's charges by critic2, 2 runs (12 atoms): 169 to 322 s each on 16 vCPUs (AMD EPYC).", "a crystal's one-shot HSE06 single point in VASP, after one in r²SCAN+rVV10, 2 runs (12 atoms): 174 to 210 s each on 8 vCPUs (AMD EPYC)."]}